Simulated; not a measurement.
{"formula": "NiCu4Al5", "space_group": "C2/m", "property": "plasma frequency and Fermi velocity", "method": {"name": "r²SCAN", "program": "The DFT code and BoltzTraP2 26.3.1", "known_error": "In our tests on 28 metals, its plasma frequencies missed the measured ones by 13% in the median and were mostly too high, most of all in the magnets Fe and FeSn, at 1.7 and 2.6 times the measured."}, "notes": ["BoltzTraP2 interpolated the bands from 1214 irreducible k-points. The sums over the Fermi surface are at 300 K, without spin–orbit coupling. The plasma frequency is Drude's, unscreened. All electrons are taken to have one mean free path λ, which isn't calculated. Correlations that make electrons heavier are left out."], "structure": {"cell": {"a": 11.902, "b": 4.015, "c": 6.746, "beta": 123.59}, "sites": [["Ni", "2a", 0, 0, 0], ["Cu", "4i", 0.1129, 0, 0.4481], ["Cu", "4i", 0.2597, 0, 0.2784], ["Al", "2d", 0, 0.5, 0.5], ["Al", "4i", 0.1482, 0, 0.8511], ["Al", "4i", 0.3816, 0, 0.7765]], "relaxed_in": "r²SCAN", "starting_structure": "a calculated one, made by putting other elements into a structure from the Materials Project or the Crystallography Open Database and relaxing it with the learned potential PET-OMat"}, "values": {"plasma_frequency_eV": 6.55, "rms_fermi_velocity_1e5_m_per_s": 9.73, "resistivity_times_mean_free_path_1e-16_ohm_m2": 11.5, "lowest_plasma_frequency_eV": 5.58, "highest_plasma_frequency_eV": 7.42, "resistivity_times_mean_free_path_along_best_axis_1e-16_ohm_m2": 9.41, "resistivity_times_mean_free_path_along_worst_axis_1e-16_ohm_m2": 15.1}, "ground_state": {"method": "r²SCAN", "program": "dft", "energy_above_hull_meV_per_atom": 31, "magnetic_order": "none"}, "notes_on_the_results": {"notes": ["The plasma frequency is 7.42 eV along b, 6.50 at 12° from c and 5.58 at 12° from the normal to the bc plane, with a root mean square of 6.55. On their own k-mesh, these sums have 0.23 states per eV and atom at the Fermi level.", "The resistivity times λ is 9.41 × 10⁻¹⁶ Ω m² along b, 11.3 at 5° from c and 15.1 at 5° from the normal to the bc plane, with a harmonic mean of 11.5."]}, "run_times": {"this_property": ["r²SCAN single point with band energies, 5 runs (10 atoms, 320 k-points): from 11 s (bands at 164 k-points) to 20 s (bands at 1,214 k-points) on 16 vCPUs (AMD EPYC), summing to 72 s.", "BoltzTraP2, band interpolation and Boltzmann transport, 3 runs (10 atoms, 5 bands): from 15 s (164 irreducible k-points) to 18 s (1,214 irreducible k-points) on 4 vCPUs (AMD EPYC), summing to 49 s.", "Together these used 22 vCPU-minutes."]}}